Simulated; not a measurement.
{"formula": "Ba2ScIrO6", "space_group": "Fm-3m", "property": "optical response and colour of a metal", "method": {"name": "r²SCAN", "program": "dft", "known_error": "In our tests on 21 metals, its reflectance near 633 nm missed the measured one by 4 percentage points in the median, but by 19 to 28 in copper, TiN and AuAl₂, and in an earlier test by 38 in VN."}, "notes": ["The spectrum is that of independent particles, without local fields or spin–orbit coupling. The free electrons' damping isn't calculated, but taken as 0.1 eV. The transitions between bands are smeared by 0.1 eV, and their lifetimes, which would smooth peaks and dips, are left out.", "A reflectance is a flat surface's at normal incidence, and the colour is that of its mirror reflection in daylight. They and ε are means over polarisations. The film is free-standing and has that mean ε, and the sunlight is AM1.5G. The sphere is far smaller than the wavelength, and a value for a range is a mean over photon energy. The dip is the lowest clear local minimum from 390 to 750 nm, and its place is only rough.", "These are the figures of the magnetic order that is given, and can change much with that order. The plasma energy and colour can be far off if the moments are false.", "The lowest plasmon is taken as the first energy at which ε₁ rises through zero with an ε₂ under 2, or under 5 if that zero is sharp. The strongest peak of energy loss can lie far higher.", "The remaining notes are on the crystal's structure and ground state.", "Without a U, r²SCAN can turn an insulating oxide or halide with moments into a metal.", "The magnetic orders were compared without spin–orbit coupling, which is strong on Ir, and can change which is lowest.", "r²SCAN can give a metal moments that are too large, or that the real one lacks, and can choose the wrong order."], "caution": "The crystal's structure or ground state is in some doubt; see the notes after the results.", "structure": {"cell": {"a": 8.145}, "sites": [["Ba", "8c", 0.25, 0.25, 0.25], ["Sc", "4a", 0, 0, 0], ["Ir", "4b", 0.5, 0.5, 0.5], ["O", "24e", 0.2577, 0, 0]], "relaxed_in": "r²SCAN", "starting_structure": "a calculated one from the Materials Project"}, "values": {"unscreened_plasma_energy_of_free_electrons_eV": 2.01, "lowest_plasmon_eV": 0.98, "interband_onset_eV": null, "width_of_clear_window_above_plasmon_eV": 0.97, "reflectance_percent": {"450 nm": 18, "550 nm": 22, "633 nm": 19, "650 nm": 19}, "permittivity_at_633_nm": {"ε1": 6.4, "ε2": 1.1}, "dip_in_reflectance": {"wavelength_nm": 400, "reflectance_percent": 10}, "interband_ε2": {"0.5 eV": 2.2, "0.75 eV": 0.4, "1 eV": 0.08, "1.25 eV": 0.01, "1.5 eV": 0.01, "2 eV": 1.2, "3 eV": 1.8, "5 eV": 2.8}, "colour_CIELAB": {"L*": 54, "a*": -9, "b*": 6, "C*": 11}, "sunlight_absorbed_by_an_opaque_piece_percent": 78, "daylight_through_a_10_nm_film_percent": 70, "absorption_of_a_small_sphere_in_water_um2_per_um3": {"400 to 700 nm": 10, "700 to 1350 nm": 1.3}, "mean_interband_ε2_from_800_to_2500_nm": 0.32}, "ground_state": {"method": "r²SCAN", "program": "dft", "energy_above_hull_meV_per_atom": 0, "magnetic_order": "ferromagnetic"}, "notes_on_the_results": {"notes": ["With the transitions between bands, the lowest plasmon lies at 0.98 eV, where the mean ε₁ rises through zero and ε₂, with the free electrons' part, is 0.52.", "Up to 8 eV, the mean ε₂ of the transitions between bands has local peaks of 5.4 at 2.6 eV, 1.4 at 4.3 eV and 6.7 at 7.4 eV. It is already over 1 at 0.3 eV, the lowest energy that is looked at, so no onset is given. But it falls under 1 higher up. Counting only energies below 5 eV, it stays there longest from 0.62 eV, and that stretch ends at 1.95 eV. It stays under 1 from the plasmon up to 1.95 eV, which is a clear window of 0.97 eV.", "Between 0.5 and 5 eV, a small sphere of it in water absorbs with its most prominent peak at 0.79 eV, where its cross-section for each volume is 74 μm² per μm³ and ε is −3.3 + 1.1i. The sphere's plasmon needs ε₁ near −3.5 and a small ε₂.", "The remaining notes are on the crystal's structure and ground state.", "The Ir ions lie on a symmetry axis and, by a rough count from the net moment, may have their d level partly filled. Uniform strains that split it led to no clearly lower state, but no run started from a Jahn–Teller distortion that alternates from ion to ion. So r²SCAN could have missed a gap that needs such a distortion, or an order of the orbitals or charges.", "By the formula's charges, its Ir has four 5d electrons, and in an octahedron spin–orbit coupling usually leaves such an ion with no moment (J = 0). So the real crystal may well have no moments on Ir, and no order of them. In our tests K₂OsBr₆ and Ba₂YIrO₆ kept their moments even with the coupling, though both are really non-magnetic (Warzanowski et al., doi:10.1103/PhysRevB.108.125120, 2023; and Hammerath et al., arXiv:1707.06027, 2017)."]}, "run_times": {"this_property": ["r²SCAN single point with independent-particle optics (10 atoms, 1,024 k-points, 63 empty bands, spin-polarised): 42 min on 4 vCPUs (AMD EPYC)."]}}